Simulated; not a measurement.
{"formula": "Sr3Mn2WO9", "space_group": "P-3m1", "property": "magnetocrystalline anisotropy and orbital moments", "method": {"name": "r²SCAN with spin–orbit coupling, by second variation with a local stand-in for r²SCAN's exchange–correlation kernel in the spins' response", "program": "dft", "known_error": "On 20 ferromagnetic metals in our tests, given their measured structures and orders, it had the measured easy direction for 15 and the anisotropy constant within a factor of two for 10, but another order can reverse its sign."}, "notes": ["These values belong to the calculated collinear order, which may well not be the real one, and another order would have others.", "The finest k-mesh has 2,304 points, with 108 empty bands and a smearing of 0.1 eV.", "The remaining notes are on the crystal's structure and ground state.", "r²SCAN+U can choose the wrong magnetic order, or give one to a crystal that really has none."], "caution": "The crystal's structure or ground state is in some doubt; see the notes after the results.", "values": {"anisotropy_constant_MJ_per_m3": null}, "structure": {"cell": {"a": 5.564, "c": 6.859}, "sites": [["Sr", "1a", 0, 0, 0], ["Sr", "2d", "1/3", "2/3", 0.3132], ["Mn", "2d", "1/3", "2/3", 0.8415], ["W", "1b", 0, 0, 0.5], ["O", "3e", 0.5, 0, 0], ["O", "6i", 0.162, 0.838, 0.6608]], "relaxed_in": "r²SCAN+U (U = 1.7 eV on Mn and 3 eV on W)", "starting_structure": "a calculated one from the Alexandria database"}, "ground_state": {"method": "r²SCAN+U", "program": "dft", "energy_above_hull_meV_per_atom": 0, "magnetic_order": "ferromagnetic", "kind_of_order_is_decided_in_this_method": false}, "notes_on_the_results": {"notes": ["None of the figures below is given as a value, since it is an oxide or a halide that comes out as a metal, which is often false and then spoils the anisotropy.", "Spin–orbit coupling is added to the collinear state by second variation. In r²SCAN the spin moments within atomic spheres are Mn 3.36, W 0.03 μB. This calculation leaves out the U, so its moments and gap differ from the ground state's. The net spin moment gives μ₀M = 0.51 T.", "The easy axis comes out as c. Spins at right angles to it, along a, cost 0.0288 meV per magnetic atom more, so K = 0.050 MJ/m³, to within about 0.003 from the k-points and their smearing.", "Orbital moments within atomic spheres, in second variation, with the spins along c and then along a, and positive where parallel to the atom's spin: Mn −0.012 and −0.011; W −0.013 and −0.011 μB.", "The remaining notes are on the crystal's structure and ground state.", "The Mn ions lie on a symmetry axis and, by a rough count from the net moment, may have their d level partly filled, and no run started from a Jahn–Teller distortion that alternates from ion to ion. So r²SCAN+U could have missed a gap that needs such a distortion, or an order of the orbitals or charges.", "The crystal comes out as a metal with its U, which suits insulators: a U favours moments, and an order of charges or orbitals that would open a gap can be missed."]}, "run_times": {"this_property": ["r²SCAN single point with force-theorem magnetic anisotropy, 2 runs (15 atoms, 288 k-points, spin-polarised): 35 s and 97 s (2,304-point k-mesh for the non-self-consistent bands) on 16 vCPUs (AMD EPYC).", "pymatgen, Ewald sums of magnetic dipoles: 1 s on 4 vCPUs (AMD EPYC).", "Together these used 35 vCPU-minutes."]}}